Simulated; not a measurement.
{"formula": "CsLiSO4", "space_group": "Pnma", "property": "relaxed structure and ground state", "method": {"name": "vdW-DF2", "program": "VASP 6.6.1", "in_general": "The crystal is relaxed with density functional theory in VASP, a plane-wave PAW code, using vdW-DF2, a nonlocal van der Waals functional, with spin. DFT starts from a learned potential's guess (PET-MAD or PET-OMat) where that lies near the starting structure, and from the starting structure too where the guess goes far. A few collinear magnetic orders are tried wherever a moment survives, and the relaxation keeps the starting symmetry unless such an order lowers it. All this is at 0 K, for perfectly ordered crystals, without zero-point energy, spin–orbit coupling or a Hubbard U. VASP gives the energies, forces and stresses, and our own optimiser moves the atoms and the cell, with the stress corrected for the finite cutoff."}, "caution": "Some of these results are doubtful; see the notes after them.", "values": {"volume_Å3_per_atom": 16.91, "density_g_per_cm3": 3.31, "formation_energy_eV_per_atom": -1.977, "band_gap_eV": 4.97, "least_direct_gap_eV": 4.97, "magnetic_order": "none"}, "structure": {"cell": {"a": 8.827, "b": 5.536, "c": 9.691}, "sites": [["Cs", "4c", 0.0025, 0.25, 0.2153], ["Li", "4c", 0.3211, 0.25, 0.9182], ["S", "4c", 0.2076, 0.25, 0.5811], ["O", "4c", 0.0381, 0.25, 0.5783], ["O", "4c", 0.2623, 0.25, 0.7279], ["O", "8d", 0.2321, 0.5283, 0.0085]], "relaxed_in": "vdW-DF2", "starting_structure": "a measured one from the Crystallography Open Database", "before_relaxation": {"space_group": "Pnma", "cell": {"a": 8.82, "b": 5.456, "c": 9.456}, "sites": [["Cs", "4c", 0.0015, 0.25, 0.2157], ["Li", "4c", 0.331, 0.25, 0.916], ["S", "4c", 0.204, 0.25, 0.5831], ["O", "4c", 0.0412, 0.25, 0.594], ["O", "4c", 0.2632, 0.25, 0.726], ["O", "8d", 0.2391, 0.5325, 0.0101]]}}, "measured": ["Measured at an unlisted temperature: a = 8.820 Å, b = 5.456 Å and c = 9.456 Å (Doklady Akademii Nauk SSSR 247, 1384, 1979; COD 1530212). The relaxed volume is 4.1% larger. In the measured cell, the relaxed fractional coordinates put every atom within 0.16 Å of its measured place."], "notes_on_the_results": {"notes": ["Relaxed CsLiSO₄: space group Pnma, 28 atoms in the primitive cell, 16.91 Å³ per atom, 3.31 g/cm³", "Neighbours: Cs has 11 O at 3.24 to 3.66 Å [4 more O at 3.88 to 3.90 Å]. Li has 4 O (2 at 1.92 and 2 at 1.94 Å) [LiO₄ tetrahedron, angles 105 to 113°]. S has 4 O (2 at 1.50 and 2 at 1.51 Å). O1 has 1 S at 1.50 Å, 1 Li at 1.92 Å and 3 Cs (2 at 3.43 and 1 at 3.53 Å). O2 has 1 S at 1.50 Å, 1 Li at 1.92 Å and 4 Cs (2 at 3.46 and 2 at 3.66 Å). O3 has 1 S at 1.51 Å, 1 Li at 1.94 Å and 2 Cs at 3.24 Å. The shortest Cs–Li distance is 3.74 Å and Cs–S 3.87 Å.", "DFT ends in this structure from a learned potential's guess. From the starting structure it ends in a similar one, which isn't clearly lower.", "Formation energy: −1.977 eV per atom, from bcc Cs (space group Im-3m), bcc Li (space group Im-3m), orthorhombic S₈ (space group Fddd) and O₂ molecules.", "Magnetism: no moments survive from a start with parallel spins.", "Band gap (vdW-DF2): 4.97 eV, direct, at Γ."]}, "run_times": {"this_calculation": ["The learned potential PET-MAD, first guess at the structure, which DFT may not use (28 atoms): 19 s on 4 vCPUs (Intel Xeon).", "VASP, vdW-DF2 single point, 4 runs (28 atoms): from 71 s to 2.7 min (both of those: 54 k-points) on 32 vCPUs, summing to 7.0 min.", "The learned potential PET-OMat, finite-difference Hessian to precondition DFT's relaxation, 3 runs (28 atoms): 10 to 12 s each on 4 vCPUs (AMD EPYC), summing to 34 s.", "VASP, vdW-DF2 relaxation, 3 runs (28 atoms, 12 k-points): from 3.3 min (3 steps) to 4.9 min (5 steps) on 32 vCPUs, summing to 13 min.", "VASP, vdW-DF2 single point with band energies (28 atoms, 24 k-points, bands at 61 k-points): 5.6 min on 32 vCPUs (AMD EPYC).", "Together these used 14 vCPU-hours."]}}